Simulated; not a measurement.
{"formula": "CsKLi4Sb2", "space_group": "Pmm2", "property": "spin–orbit splittings at the band edges", "method": {"name": "r²SCAN with spin–orbit coupling", "program": "dft", "known_error": "In our tests on 11 semiconductors with no atom heavier than tellurium, r²SCAN's split-off energies were typically 5% under the measured ones (in Carrier and Wei, arXiv:cond-mat/0403409), while its gaps are usually too narrow, and its spin splittings have had only one test against measurement (Sakano et al., arXiv:1205.3005)."}, "notes": ["The bands, and so the gap, were made self-consistent with spin–orbit coupling, with no atom moved.", "The remaining notes are on the crystal's structure and ground state.", "Without spin–orbit coupling, a narrow gap in r²SCAN+rVV10 of a compound of Sb, Te, Hg or Tl can be too wide as well as too narrow."], "structure": {"cell": {"a": 4.776, "b": 7.326, "c": 6.76}, "sites": [["Cs", "1a", 0, 0, 0], ["K", "1d", 0.5, 0.5, 0.2079], ["Li", "2g", 0, 0.1922, 0.5151], ["Li", "2h", 0.5, 0.3107, 0.6944], ["Sb", "1b", 0, 0.5, 0.7628], ["Sb", "1c", 0.5, 0, 0.4565]], "relaxed_in": "r²SCAN+rVV10", "starting_structure": "a calculated one from the Open Quantum Materials Database"}, "values": {"r²SCAN_gap_without_the_coupling_eV": 1.2, "r²SCAN_gap_with_the_coupling_eV": 1.15, "valence_top_at": "Γ", "conduction_bottom_at": "Γ", "valence_spin_splitting_meV": 0, "valence_spin_splitting_coefficient_α_eV_Å": "under 0.05", "conduction_spin_splitting_meV": 0, "conduction_spin_splitting_coefficient_α_eV_Å": 0.16}, "ground_state": {"method": "r²SCAN+rVV10", "program": "dft", "energy_above_hull_meV_per_atom": 12, "magnetic_order": "none"}, "notes_on_the_results": {"notes": ["Without the coupling, neither edge is a threefold level that lies clear of the other bands, so no split-off energy is given.", "Spins at the valence edge: the band's two branches lie within 1 meV of each other. Near Γ they have no splitting that is linear in k, or one with a coefficient under 0.05 eV Å. The fit gives about 0.044, which is too small to be resolved here.", "Spins at the conduction edge: the band's two branches lie within 1 meV of each other. Near Γ they part by 2αk, with a linear coefficient α of 0.16 eV Å along [0 1 0], 0.11 along [1 0 0], and next to nothing at right angles to both. The spins circle round the point at right angles to k, in Rashba's pattern. Their component along any one axis makes up at most 68% of their squared length, with each direction of k weighted by its splitting squared. Rashba's pattern makes up 97% of the spins' squared length, with the same weights."]}, "run_times": {"this_property": ["r²SCAN single point, 2 runs (8 atoms): 7 s (48 k-points) and 19 s (160 k-points) on 4 vCPUs (Intel Xeon).", "r²SCAN single point with band energies, 2 runs (8 atoms, 48 k-points): 13 s (bands at 16 k-points) and 22 s (bands at 78 k-points) on 4 vCPUs (Intel Xeon).", "r²SCAN+SOC single point with band energies (8 atoms, 48 k-points, with a search for the band edges over many further k-points): 37 s on 16 vCPUs (Intel Xeon).", "Together these used 14 vCPU-minutes."]}}